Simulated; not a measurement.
{"formula": "Sc11Nb3O24", "space_group": "P1", "property": "Bader charges", "method": {"name": "r²SCAN, with Bader's analysis of the density", "program": "our DFT code", "known_error": "In our tests on over 100 crystals, our DFT code's and VASP's mean charges of an element differed by 0.01 e in the median, and by about 0.3 e at most, in perchlorates, where our DFT code's match a calculation with all the electrons."}, "notes": ["Sites are numbered by element in the order of the structure's list, and are given only where an element's atoms differ by 0.05 e or more.", "A Bader charge is not an oxidation state: in a salt it's usually smaller, and in an alloy it also counts how the atoms share the space.", "Our own script averages the atoms' charges, and gives any maximum of the density on a bond between two like atoms of a non-metal or metalloid to those atoms.", "The remaining notes are on the crystal's structure and ground state.", "In a wide-gap oxide of Ti, V, Nb, Ta, Mo or W, the gap in r²SCAN is typically 0 to 15% below the measured edge of absorption, by our tests."], "structure": {"cell": {"a": 7.866, "b": 7.887, "c": 7.921, "alpha": 71.33, "beta": 72.25, "gamma": 72.31}, "sites": [["Sc", "1a", 0, 0, 0], ["Sc", "1a", 0.02, 0.7955, 0.6767], ["Sc", "1a", 0.1776, 0.3567, 0.8835], ["Sc", "1a", 0.2123, 0.1602, 0.5556], ["Sc", "1a", 0.3159, 0.971, 0.2177], ["Sc", "1a", 0.4994, 0.4954, 0.4864], ["Sc", "1a", 0.5347, 0.2833, 0.176], ["Sc", "1a", 0.6789, 0.8613, 0.3817], ["Sc", "1a", 0.7099, 0.6495, 0.0634], ["Sc", "1a", 0.8231, 0.4649, 0.7112], ["Sc", "1a", 0.8914, 0.1789, 0.3511], ["Nb", "1a", 0.0995, 0.5815, 0.2858], ["Nb", "1a", 0.3928, 0.6759, 0.8419], ["Nb", "1a", 0.6062, 0.0791, 0.7762], ["O", "1a", 0.0194, 0.2416, 0.7842], ["O", "1a", 0.0208, 0.3498, 0.4033], ["O", "1a", 0.0982, 0.1642, 0.1095], ["O", "1a", 0.1123, 0.9897, 0.4583], ["O", "1a", 0.1904, 0.8041, 0.1544], ["O", "1a", 0.2032, 0.8935, 0.7818], ["O", "1a", 0.2502, 0.5063, 0.0333], ["O", "1a", 0.2794, 0.5882, 0.6887], ["O", "1a", 0.3298, 0.4332, 0.3643], ["O", "1a", 0.3787, 0.2137, 0.6912], ["O", "1a", 0.4371, 0.0641, 0.3713], ["O", "1a", 0.4749, 0.1511, 0.0073], ["O", "1a", 0.52, 0.7443, 0.285], ["O", "1a", 0.5157, 0.8382, 0.8952], ["O", "1a", 0.588, 0.6626, 0.6169], ["O", "1a", 0.6056, 0.4887, 0.9466], ["O", "1a", 0.6918, 0.3027, 0.6441], ["O", "1a", 0.6911, 0.4024, 0.2686], ["O", "1a", 0.742, 0.9841, 0.5552], ["O", "1a", 0.7774, 0.0793, 0.1919], ["O", "1a", 0.8303, 0.9384, 0.8685], ["O", "1a", 0.8809, 0.7072, 0.1903], ["O", "1a", 0.9333, 0.5636, 0.8676], ["O", "1a", 0.9698, 0.6586, 0.5079]], "relaxed_in": "r²SCAN", "starting_structure": "a calculated one from the Materials Project"}, "values": {"mean_charges_e": {"Sc": 2.12, "Nb": 2.89, "O": -1.33}, "charges_of_unlike_sites_e": {"O1": -1.37, "O2": -1.31, "O3": -1.36, "O4": -1.36, "O5": -1.31, "O6": -1.3, "O7": -1.29, "O8": -1.34, "O9": -1.33, "O10": -1.32, "O11": -1.36, "O12": -1.33, "O13": -1.37, "O14": -1.29, "O15": -1.3, "O16": -1.33, "O17": -1.31, "O18": -1.36, "O19": -1.33, "O20": -1.36, "O21": -1.32, "O22": -1.31, "O23": -1.37, "O24": -1.3}, "mean_basin_volumes_Å3": {"Sc": 8.4, "Nb": 9.0, "O": 13.0}}, "ground_state": {"method": "r²SCAN", "program": "our DFT code", "energy_above_hull_meV_per_atom": 8, "magnetic_order": "none"}, "run_times": {"this_property": ["Our DFT code, r²SCAN single point with Bader charges (38 atoms, 96 k-points): 44 s on 16 vCPUs (AMD EPYC)."]}}